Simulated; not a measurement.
{"formula": "Bi2Ga4O9", "space_group": "Pbam", "property": "the elastic constants, and the bulk, shear and Young's moduli", "method": {"name": "small strains, starting from the crystal as relaxed in vdW-DF-cx", "program": "VASP 6.6.1", "run_in": "vdW-DF-cx", "as_run": ["VASP strained the relaxed crystal, in vdW-DF-cx."], "in_general": "The cell is strained slightly along each independent direction, its atoms are relaxed, and the elastic constants are read from the stresses, in the ground state's own method and magnetic order. The moduli are Hill's means for a dense polycrystal at 0 K. They say how a perfect crystal gives at first, and nothing of when it yields or breaks. Our DFT code, VASP or ABINIT gives the forces and stresses, and our own scripts fit the constants to them. Outside our DFT code they also relax the atoms, and they correct VASP's stress for its cutoff."}, "notes": ["VASP strained the relaxed crystal, in vdW-DF-cx."], "structure": {"cell": {"a": 7.912, "b": 8.354, "c": 5.935}, "sites": [["Bi", "4g", 0.1692, 0.3296, 0], ["Ga", "4e", 0, 0, 0.2572], ["Ga", "4h", 0.1483, 0.6655, 0.5], ["O", "2d", 0, 0.5, 0.5], ["O", "4g", 0.151, 0.0674, 0], ["O", "4h", 0.1305, 0.0953, 0.5], ["O", "8i", 0.1292, 0.7924, 0.2404]], "relaxed_in": "vdW-DF-cx", "starting_structure": "a measured one from the Crystallography Open Database"}, "values": {"bulk_modulus_in_GPa": 94, "shear_modulus_in_GPa": 52, "Young's_modulus_in_GPa": 131}, "notes_on_the_results": {"notes": ["Elastic constants in GPa (atoms relaxed under strains of about 1%, x along a and y in the plane of a and b): C₁₁ = 122, C₁₂ = 71.6, C₁₃ = 56.5, C₂₂ = 152, C₂₃ = 64.9, C₃₃ = 203, C₄₄ = 61.9, C₅₅ = 42.2, C₆₆ = 70.6.", "A polycrystal, by Hill's mean: bulk modulus 94.3 GPa, shear modulus 51.5 GPa, Young's modulus 131 GPa, Poisson's ratio 0.27."]}, "run_times": {"this_calculation": ["The learned potential PET-OMat, finite-difference Hessian to precondition DFT's relaxation, 7 runs (30 atoms): 11 to 16 s each on 4 vCPUs (AMD EPYC), summing to 91 s.", "VASP, vdW-DF-cx relaxation in a fixed cell for the elastic constants, 7 runs (30 atoms, 48 k-points): from 5.5 min (2 steps) to 14 min (5 steps) on 32 vCPUs, summing to 73 min.", "Together these used 39 vCPU-hours."]}}